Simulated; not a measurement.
{"formula": "Ca2LaPd2", "space_group": "P2_1/m", "property": "Bader charges", "method": {"name": "r²SCAN, with Bader's analysis of the density", "program": "our DFT code", "known_error": "In our tests on over 100 crystals, our DFT code's and VASP's mean charges of an element differed by 0.01 e in the median, and by about 0.3 e at most, in perchlorates, where our DFT code's match a calculation with all the electrons."}, "notes": ["Sites are numbered by element in the order of the structure's list, and are given only where an element's atoms differ by 0.05 e or more.", "A Bader charge is not an oxidation state: in a salt it's usually smaller, and in an alloy it also counts how the atoms share the space.", "Our own script averages the atoms' charges, and gives any maximum of the density on a bond between two like atoms of a non-metal or metalloid to those atoms.", "Electrons between the atoms, as in an electride, count as an atom's unless the density has a maximum there."], "structure": {"cell": {"a": 5.774, "b": 4.506, "c": 10.972, "beta": 96.1}, "sites": [["Ca", "2e", 0.1132, 0.25, 0.3802], ["Ca", "2e", 0.2445, 0.25, 0.0354], ["La", "2e", 0.3959, 0.25, 0.7107], ["Pd", "2e", 0.6386, 0.25, 0.4722], ["Pd", "2e", 0.7593, 0.25, 0.1455]], "relaxed_in": "r²SCAN", "starting_structure": "a calculated one from the Alexandria database"}, "values": {"mean_charges_e": {"Ca": 1.27, "La": 1.21, "Pd": -1.88}, "charges_of_unlike_sites_e": {"Pd1": -1.59, "Pd2": -2.17}, "mean_basin_volumes_Å3": {"Ca": 17.2, "La": 29.0, "Pd": 39.3}}, "ground_state": {"method": "r²SCAN", "program": "our DFT code", "energy_above_hull_meV_per_atom": 65, "magnetic_order": "none"}, "run_times": {"this_property": ["Our DFT code, r²SCAN single point with Bader charges (10 atoms, 324 k-points): 20 s on 16 vCPUs (Intel Xeon)."]}}